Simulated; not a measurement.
{"series": "Loss of OtBu from M(NtBu)(OtBu)3 as a radical, in the gas", "what_changes": "the central atom, M", "about": "These values are gathered from the members' own records, and the series may have further members that aren't given here. A pair of members is compared in the methods that have both. The methods disagree on it if two put it in opposite orders, each by more than any stated margin, and it's otherwise too close to tell if one is within that margin. Signs are counted likewise. A percentage is null where the mean size is within the margin. Agreement between methods doesn't show that they're right.", "quantities": [{"quantity": "the reaction's enthalpy at 298 K, in kJ/mol", "methods_and_checks": ["Single points, in Gaussian bases, on PBE0-D3(BJ) structures, with shared vibrational and spin–orbit terms. CCSD(T) is in a triple-zeta basis, with MP2's correction to quadruple zeta. A member may never have been made. The check that follows covers only the members that are marked as within it. On 30 measured transition metals' bond enthalpies (nearly all to F, Cl or methyl, and none of them to Zr or Hf), ωB97M-V is off by a mean of 18 kJ/mol (4.8%), and passes the marks that were set beforehand."], "members": [{"member": "V(NtBu)(OtBu)3", "ωB97M-V": 337.9, "PBE0-D3(BJ)": 339.5, "r²SCAN-D4": 367.3, "ωB97M(2)": 389.5}, {"member": "Nb(NtBu)(OtBu)3", "ωB97M-V": 455.2, "PBE0-D3(BJ)": 444.3, "r²SCAN-D4": 442.9, "ωB97M(2)": 462.0}, {"member": "Ta(NtBu)(OtBu)3", "ωB97M-V": 487.6, "PBE0-D3(BJ)": 473.5, "r²SCAN-D4": 470.6, "ωB97M(2)": 492.9}], "agreement": {"margin": 4.0, "all methods": {"on_each_member's_sign": {"agree": 3, "disagree": 0}, "on_each_pair's_order": {"agree": 3, "disagree": 0}}, "PBE0-D3(BJ) against ωB97M-V": {"on_each_member's_sign": {"agree": 3, "disagree": 0}, "on_each_pair's_order": {"agree": 3, "disagree": 0}, "mean_difference": -7.8, "mean_absolute_difference_as_percent_of_the_mean_size": 2.1, "mean_absolute_difference_in_changes_between_members_as_percent_of_their_mean_size": 10.5}, "r²SCAN-D4 against ωB97M-V": {"on_each_member's_sign": {"agree": 3, "disagree": 0}, "on_each_pair's_order": {"agree": 3, "disagree": 0}, "mean_difference": 0.0333, "mean_absolute_difference_as_percent_of_the_mean_size": 4.6, "mean_absolute_difference_in_changes_between_members_as_percent_of_their_mean_size": 31.0}, "ωB97M(2) against ωB97M-V": {"on_each_member's_sign": {"agree": 3, "disagree": 0}, "on_each_pair's_order": {"agree": 3, "disagree": 0}, "mean_difference": 21.2, "mean_absolute_difference_as_percent_of_the_mean_size": 5.0, "mean_absolute_difference_in_changes_between_members_as_percent_of_their_mean_size": 30.9}}}, {"quantity": "the length of the bond that breaks, in Å", "methods_and_checks": ["Relaxed in PBE0-D3(BJ), in the DFT code. On 33 measured gas-phase bond lengths, PBE0-D3(BJ) is off by a mean of 0.009 Å (0.5%), and passes the marks that were set beforehand."], "members": [{"member": "V(NtBu)(OtBu)3", "PBE0-D3(BJ)": 1.762}, {"member": "Nb(NtBu)(OtBu)3", "PBE0-D3(BJ)": 1.895}, {"member": "Ta(NtBu)(OtBu)3", "PBE0-D3(BJ)": 1.893}]}]}